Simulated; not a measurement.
{"property": "charge levels of a point defect", "host": "Hf₀.₅Zr₀.₅O₂ in hafnia's polar orthorhombic form, with Hf and Zr in alternate (001) planes", "formula": "HfZrO4", "space_group": "Pc", "defect": "Ga on a site of Hf", "symbol": "Ga_Hf", "method": "The defects' values and the gaps are calculated by DFT, and not measured. The main ones are the hybrid HSE06's, with PBE0's and r²SCAN's beside them where those were obtained. The program is the DFT code, a plane-wave PAW code, at 420 eV, with one mean-value k-point in each supercell. In every functional the cell is held at r²SCAN's lattice, and the host's sites and the distances between them are r²SCAN's. At each charge r²SCAN relaxed many starts in the small cell (sites, bonds made or broken, spins and random moves), and the best of those in the main cell. HSE06 then relaxed the best few at the charges that might be stable, with further starts where a carrier might settle on one atom. PBE0, whose gap is wider, relaxed HSE06's lowest states again. Charged cells have Kumagai and Oba's correction (Phys. Rev. B 89, 195205), by our own code, with the static permittivity. Band edges are the perfect crystal's in the same functional, a hybrid's from a coarse mesh plus r²SCAN's change to a fine one, and they aren't shifted to the measured gap. As a check of the size, r²SCAN's lowest structures were relaxed again in the large cell. There is no spin–orbit coupling, dispersion term or vibrational energy. Each run's spin is collinear and fixed. Open shells with no net spin were tried only on dangling bonds in a covalent crystal, or where some moments had turned over by themselves. Holes on separate anions were mostly tried only with parallel spins, so their net spin is undecided.", "known_error": "Against 60 measured levels of pairs, most of them in Si and none a deep one in an oxide, this method's HSE06 missed by 0.09 eV on average and by at most 0.42, so close levels or spins may be in the wrong order, and 14 of the 60 came out metastable or at or beyond a band's edge. Against 18 measured binding energies HSE06 missed by 0.21 eV on average and by at most 0.74, nearly always binding too strongly. Other functionals' values weren't checked against measurements. Levels in wide-gap oxides and nitrides are probably less sure, since they move with the share of exact exchange. The large cell moved about 95% of r²SCAN's levels and bindings by 0.09 eV or less, though it tends to move a layered host's further. Searching 61 defects again, with three times the random moves, found a lower state in HSE06 for 5 of them, by 0.2 to 0.5 eV, and at 7 of 183 stable charges.", "definitions": "Each charge has the lowest sites, shape and spin that were found for it, so a level may join states on unlike sites. Levels are thermodynamic. Stable charges, structures and unlabelled values are HSE06's. A level at or just beyond an edge is of a localised state, and may lie inside the real gap, above all where HSE06's is too narrow. Another functional's values are for the same charges, from its own valence band, and may lie outside its own gap. They're left out where no such state was obtained in it, or its lowest isn't counted. A state isn't counted if a carrier has over 30% of its weight spread on the far half of the atoms, so shallow, hydrogen-like levels are missing, and such a donor or acceptor shows as charged across the gap. Nor is one in which the host breaks down at an extreme charge, by joining its anions with more holes than the parts bring or by further atoms leaving their sites, though most that have a milder charge's shape do count, as do most pairs with v_O at +2. Such states weren't searched in full. A state's energy is its cell's less the perfect cell's, with its electrons exchanged at the valence band's top and no reservoir for its atoms. Its nearest atoms are in Å from its middle. An atom's moment is the spin in its share of the cell, which can be a neighbour's dangling bond's. A small v is a vacancy.", "notes_with_values_in_HSE06_unless_they_name_another_method": ["At charges of +5 and above the search is much less sure in this polar host. In HSE06, like defects in polar HfO₂ and Hf₀.₅Zr₀.₅O₂ differed there by up to 2 eV.", "Some of these results are doubtful; see the notes after them."], "band_gap_eV": {"HSE06": 5.58, "PBE0": 6.35, "r2SCAN": 4.47}, "stable_charges_in_HSE06": [1, 0, -1, -3], "charge_transition_levels": [{"transition": "(+1/0)", "above_valence_band_eV": {"HSE06": 0.55, "PBE0": 0.93, "r2SCAN": -0.11}, "below_conduction_band_in_HSE06_eV": 5.04}, {"transition": "(0/-1)", "above_valence_band_eV": {"HSE06": 0.85, "PBE0": 1.24, "r2SCAN": 0.22, "r2SCAN_in_the_large_cell": 0.21}, "below_conduction_band_in_HSE06_eV": 4.73}, {"transition": "(-1/-3)", "above_valence_band_eV": {"HSE06": 5.3, "PBE0": 5.69, "r2SCAN": 4.52, "r2SCAN_in_the_large_cell": 4.53}, "below_conduction_band_in_HSE06_eV": 0.28}], "levels_of_metastable_charges_between": [{"transition": "(-1/-2)", "above_valence_band_eV": {"HSE06": 5.43, "PBE0": 5.84, "r2SCAN": 4.62, "r2SCAN_in_the_large_cell": 4.63}, "below_conduction_band_in_HSE06_eV": 0.15}, {"transition": "(-2/-3)", "above_valence_band_eV": {"HSE06": 5.17, "PBE0": 5.55, "r2SCAN": 4.42, "r2SCAN_in_the_large_cell": 4.43}, "below_conduction_band_in_HSE06_eV": 0.41}], "states": [{"method": "HSE06", "charge": 1, "stable_for_fermi_levels_eV": [0.0, 0.55], "net_spin_μB": 2, "structure": "One Ga lies on a 7-fold site of Hf, with 5 O at 1.90 to 2.03 Å. Its largest moments, in μB, are 0.89 on O, 0.60 on O and 0.36 on O.", "energy_eV": {"HSE06": 11945.791}, "of_which_Kumagai_Oba_correction_eV": -0.132, "nearest_atoms": ["Ga 0.00 0.00 0.00", "O -1.40 0.83 0.98", "O 0.51 -1.22 1.43", "O 0.91 1.01 -1.42", "O -0.80 -1.59 -0.94", "O 1.22 1.21 1.08", "O -1.77 0.92 -1.57", "O 2.04 -1.26 -1.02", "O 4.23 -1.80 -0.97"], "next_state_found": {"method": "HSE06", "higher_by_eV": {"HSE06": 0.09}, "net_spin_μB": 2, "structure": "One Ga lies on a 7-fold site of Hf, with 6 O at 1.97 to 2.05 Å. Its largest moments, in μB, are 0.83 on O and 0.79 on O."}}, {"method": "HSE06", "charge": 0, "stable_for_fermi_levels_eV": [0.55, 0.85], "net_spin_μB": 1, "structure": "One Ga lies on a 7-fold site of Hf, with 6 O at 1.98 to 2.05 Å. Its largest moments, in μB, are 0.83 on O.", "energy_eV": {"HSE06": 11946.337}, "of_which_Kumagai_Oba_correction_eV": 0, "nearest_atoms": ["Ga 0.00 0.00 0.00", "O 0.35 -1.06 1.63", "O -1.48 0.93 0.95", "O -1.05 -1.48 -0.91", "O 1.12 1.30 1.10", "O 0.79 1.27 -1.40", "O 1.47 -1.10 -0.91", "O -1.93 1.10 -1.60"], "next_state_found": {"method": "HSE06", "higher_by_eV": {"HSE06": 0.26}, "net_spin_μB": 1, "structure": "One Ga lies 0.42 Å from a 7-fold site of Hf, with 5 O at 1.88 to 2.12 Å. Its largest moments, in μB, are 0.71 on O and 0.11 on O."}}, {"method": "HSE06", "charge": -1, "stable_for_fermi_levels_eV": [0.85, 5.3], "net_spin_μB": 0, "structure": "One Ga lies on a 7-fold site of Hf, with 6 O at 1.94 to 2.25 Å.", "energy_eV": {"HSE06": 11947.19}, "of_which_Kumagai_Oba_correction_eV": 0.249, "nearest_atoms": ["Ga 0.00 0.00 0.00", "O -0.99 1.45 -0.83", "O 0.44 0.89 1.70", "O -1.40 -1.07 1.01", "O 1.63 0.93 -0.85", "O 0.85 -1.39 -1.32", "O 1.21 -1.49 1.19", "O -1.86 -1.29 -1.53"]}, {"method": "HSE06", "charge": -2, "stable_for_fermi_levels_eV": null, "net_spin_μB": 1, "structure": "One Ga lies 0.30 Å from a 7-fold site of Hf, with 5 O at 1.95 to 2.45 Å. Its largest moments, in μB, are 0.49 on Ga.", "energy_eV": {"HSE06": 11952.624}, "of_which_Kumagai_Oba_correction_eV": 0.63}, {"method": "HSE06", "charge": -3, "stable_for_fermi_levels_eV": [5.3, 5.58], "net_spin_μB": 0, "structure": "One Ga lies on a 7-fold site of Hf, with 7 O at 2.14 to 2.63 Å.", "energy_eV": {"HSE06": 11957.793}, "of_which_Kumagai_Oba_correction_eV": 1.153, "nearest_atoms": ["Ga 0.00 0.00 0.00", "O -0.88 1.77 -0.82", "O -1.47 -1.22 1.35", "O 1.96 1.01 -0.91", "O 0.65 0.88 2.18", "O 1.42 -1.62 1.38", "O -1.70 -1.33 -1.41", "O 1.37 -1.74 -1.42"], "next_state_found": {"method": "HSE06", "higher_by_eV": {"HSE06": 0.02}, "net_spin_μB": 0, "structure": "One Ga lies on a 7-fold site of Hf, with 5 O at 2.04 to 2.56 Å."}}], "search": {"charges_tried": [-7, -6, -5, -4, -3, -2, -1, 0, 1, 2], "r2SCAN_relaxations_in_the_small_cell": 583, "r2SCAN_relaxations_in_the_main_cell": 64, "HSE06_relaxations": 35}, "host_crystal": {"lattice": "relaxed in r²SCAN", "primitive_cell_Å": ["0.0000 5.0513 0.0000", "-0.0078 0.0000 5.0786", "5.2656 0.0000 -0.0080"], "atoms_Å": ["Hf 0.1747 1.1744 0.0010", "Zr 5.1052 3.8692 2.5347", "Zr 2.4724 1.1821 2.5387", "Hf 2.8075 3.8769 -0.0031", "O 0.6838 2.1651 1.8207", "O 4.5383 2.8609 4.3656", "O 1.9054 2.1904 4.3696", "O 3.3166 2.8862 1.8166", "O 1.2180 4.8622 3.8199", "O 4.0558 0.1906 1.2611", "O 1.4230 4.8608 1.2651", "O 3.8508 0.1891 3.8159"], "static_permittivity_in_r2SCAN_xx_yy_zz": [20.5, 25.8, 24.5], "supercells": {"small": {"atoms": 96, "nearest_image_Å": 10.5}, "main": {"atoms": 144, "nearest_image_Å": 12.5, "matrix": [[-2, 1, -1], [1, -2, -1], [-1, -2, 1]], "k_point": [0.188, 0.187, -0.25]}, "large": {"atoms": 312, "nearest_image_Å": 16}}}, "notes_on_the_results": {"notes_with_values_in_HSE06_unless_they_name_another_method": ["Ga_Hf(-3) has more electrons than such parts usually hold, near the conduction band, so some may be the host's own.", "As the cell gives it, Ga_Hf would also take the charge -4 within 0.5 eV of the conduction band. That isn't counted, as those electrons may be the host's own, and so may those of any level as near to that band.", "Ga_Hf(-5) has a state in which atoms of the host have left their sites, which isn't counted, whether the host or a guest holds the further electrons. It would lie under the more positive charges for a Fermi level above 5.51 eV.", "Ga_Hf(-4) has a state in which atoms of the host have left their sites, which isn't counted, whether the host or a guest holds the further electrons. It would lie under the more positive charges for a Fermi level above 5.48 eV.", "Ga_Hf(-3) has a state in which atoms of the host have left their sites, which isn't counted, whether the host or a guest holds the further electrons. It would lie under the more positive charges for a Fermi level above 5.20 eV. The state that is given lies 0.20 eV above it.", "Ga_Hf(+1) has a state in which atoms of the host have joined or left their sites to take the further holes, which isn't counted. It would lie under the less positive charges for a Fermi level below 1.22 eV. The state that is given lies 1.04 eV above it.", "Ga_Hf(+2) has a state in which atoms of the host have joined or left their sites to take the further holes, which isn't counted. It would lie under the less positive charges for a Fermi level below 1.06 eV.", "In HSE06 the host traps a hole by itself, 0.34 eV from the band's edge, so a further one that a defect holds no more than 0.05 eV deeper isn't counted."]}, "run_times": ["search of many r²SCAN relaxations, four at a time, in the small cell, 10 runs (96 atoms): 1,646 to 7,936 s each on 16 vCPUs (AMD EPYC, Intel Xeon).", "r²SCAN relaxation, in the main cell, 65 runs: 66 to 634 s each on 8 vCPUs (AMD EPYC).", "HSE06 band edges, in the primitive cell (12 atoms): 27 s on 32 vCPUs (AMD EPYC).", "r²SCAN band edges, in the primitive cell, 2 runs (12 atoms): 9 to 48 s each on 32 vCPUs (AMD EPYC).", "HSE06 relaxation, in the main cell, 36 runs: 7 to 35 s each on one H100.", "r²SCAN relaxation, in the large cell: 78 s on 32 vCPUs (AMD EPYC).", "r²SCAN relaxation, in the large cell, 8 runs: 8 to 21 s each on one H100.", "PBE0 relaxation, in the main cell, 9 runs: 7 to 12 s each on one H100.", "PBE0 band edges, in the primitive cell (12 atoms): 24 s on 32 vCPUs (AMD EPYC)."]}